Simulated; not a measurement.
{"formula": "La3CuGeSe7", "space_group": "P6_3", "property": "an insulator's quasiparticle gap, as photoemission measures it", "method": {"name": "a repeat of G₀W₀, starting from the crystal as relaxed in r²SCAN+rVV10", "program": "VASP 6.6.1", "settings": {"start": "r²SCAN"}, "as_run": ["G₀W₀ was repeated only on a coarser k-mesh and with the smaller bases, with no estimate of the repeat's own error. The corrections for finer meshes and for the largest basis are our DFT code's in both results, and are unchecked."], "by_quantity": ["band gap, least direct gap: G₀W₀ from r²SCAN"], "the_first_calculation_in_general": "One step of many-body perturbation theory corrects a starting functional's band edges for screened exchange and correlation. Excitons, phonons and spin–orbit coupling, which usually lower absorption edges, are left out. Started from r²SCAN it averaged 0.1 eV above 24 simple solids' measured gaps, and started from HSE06 0.3, scattering by 0.2. From r²SCAN, shallow filled d levels left gaps too narrow, by 1.4 eV in CuCl and 0.5 in ZnO, probably partly because our basis is incomplete. Our DFT code calculates the quasiparticle levels. Our own scripts extrapolate them in plane waves and k-points, interpolate the corrections onto the crystal's denser bands, and for heavy atoms may estimate spin–orbit coupling from its effect in r²SCAN."}, "caution": "Some of these results are doubtful; see the notes after them.", "values": {"band_gap_by_G₀W₀_from_r²SCAN_in_eV": 2.36, "least_direct_gap_by_G₀W₀_from_r²SCAN_in_eV": 2.36, "excess_of_the_least_direct_gap_over_the_band_gap_by_G₀W₀_from_r²SCAN_in_eV": 0}, "structure": {"cell": {"a": 10.718, "c": 6.154}, "sites": [["La", "6c", 0.1306, 0.3562, 0], ["Cu", "2a", 0, 0, 0.0274], ["Ge", "2b", "1/3", "2/3", 0.4147], ["Se", "2b", "1/3", "2/3", 0.7924], ["Se", "6c", 0.0926, 0.2524, 0.5165], ["Se", "6c", 0.1006, 0.5797, 0.2644]], "relaxed_in": "r²SCAN+rVV10", "starting_structure": "a measured one from the Crystallography Open Database"}, "notes_on_the_results": {"notes": ["VASP repeated G₀W₀ from r²SCAN on the ground state's structure, with its own PAW files, on 2 k-points. A band edge lies off that mesh, so the two codes are taken to differ there as they do on it. VASP also repeated the runs that extrapolate the basis, up to a cutoff of 165 eV in the screening, on a coarse mesh. The corrections for finer meshes and higher cutoffs are our DFT code's.", "Band gap by G₀W₀: 2.36 eV with VASP's runs in place of those of our DFT code, against 2.28 from our DFT code alone.", "G₀W₀ was repeated only on a coarser k-mesh and with the smaller bases, with no estimate of the repeat's own error. The corrections for finer meshes and for the largest basis are our DFT code's in both results, and are unchecked."]}, "run_times": {"this_calculation": ["VASP, G₀W₀@r²SCAN quasiparticle energies with their ground state, 3 runs (24 atoms, 2 k-points): from 31 min (1,740 bands, 105 eV screening cutoff) to 2.8 h (3,180 bands, 165 eV screening cutoff) on 60 vCPUs, summing to 4.5 h."]}}